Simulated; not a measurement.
{"formula": "In2Ru2O7", "space_group": "Fd-3m", "property": "electronic permittivity and Born charges", "method": {"name": "HSE06 perturbation theory, with the ions held, on the structure from r²SCAN, in its magnetic order and averaged over that order's domains", "program": "dft", "known_error": "In our tests of HSE06 on 15 magnetic insulators, beside four in which it gave no value or didn't finish, the electronic permittivity was typically 6% from the measured one, and no crystal's mean error was much over 10%, except in two compounds of Eu, whose values were 20 and 51% too high, but no tested crystal had a moment on a 4d or 5d metal."}, "notes": ["The indices and the reflectance, at normal incidence, hold well below the gap and above the vibrations, and the polarisability is by Clausius and Mossotti's relation.", "Tensors have x along a and y in the plane of a and b, and a Born tensor is that of the atom at its site's listed position, with a row for each direction of the field. An element's sites are numbered in the structure's order.", "The structure's stability wasn't tested in HSE06.", "The remaining notes are on the crystal's structure and ground state.", "r²SCAN can choose the wrong magnetic order, or give one to a crystal that really has none."], "caution": "Some of these results are doubtful; see the notes after them.", "structure": {"origin_choice": 2, "cell": {"a": 9.99}, "sites": [["In", "16c", 0, 0, 0], ["Ru", "16d", 0.5, 0.5, 0.5], ["O", "8a", 0.125, 0.125, 0.125], ["O", "48f", 0.412, 0.125, 0.125]], "relaxed_in": "r²SCAN", "starting_structure": "a calculated one from the Alexandria database"}, "values": {"electronic_permittivity": 6.85, "refractive_index": 2.62, "principal_refractive_indices": [2.617, 2.617, 2.617], "birefringence": 0.0, "reflectance_below_the_gap": 0.2, "electronic_polarisability_Å3_per_formula_unit": 19.7, "electronic_permittivity_tensor": [[6.85, 0, 0], [0, 6.85, 0], [0, 0, 6.85]], "born_charges_e": [{"site": "In", "mean": 3.73, "tensor": [[3.73, -0.15, -0.15], [-0.15, 3.73, -0.15], [-0.15, -0.15, 3.73]]}, {"site": "Ru", "mean": 4.9, "tensor": [[4.9, -0.6, -0.6], [-0.6, 4.9, -0.6], [-0.6, -0.6, 4.9]]}, {"site": "O1", "mean": -2.31}, {"site": "O2", "mean": -2.49, "tensor": [[-1.7, 0, 0], [0, -2.89, -1.37], [0, -1.37, -2.89]]}]}, "ground_state": {"method": "r²SCAN", "program": "dft", "energy_above_hull_meV_per_atom": 49, "magnetic_order": "antiferromagnetic", "kind_of_order_is_decided_in_this_method": false}, "notes_on_the_results": {"notes": ["Where the gap without exact exchange is narrow or closed, as it is here, HSE06's electronic permittivity can be far off.", "The remaining notes are on the crystal's structure and ground state.", "The magnetic order is undecided, since the states that were compared may fill their orbitals differently.", "In its magnetic order, a distortion shifts atoms by up to 0.02 Å, which is averaged out in the structure that is given.", "Without a U, the gap in r²SCAN of a compound with moments on an open d shell can be several times too narrow.", "The ground state leaves out spin–orbit coupling, which is strong on Ru, and can change or remove the moments, and with them the order and any gap."]}, "run_times": {"this_property": ["HSE06 single point (22 atoms, 3×3×3 k-mesh, spin-polarised): 40 s on 16 vCPUs (AMD EPYC).", "HSE06 DFPT permittivity and Born charges with their ground state (22 atoms, 3×3×3 k-mesh, 4×4×4 k-mesh for the field's response in a reduced basis, 2×2×2 k-mesh for the exact exchange in that response, spin-polarised): 49 min on 32 vCPUs (AMD EPYC).", "Together these used 26 vCPU-hours."]}}